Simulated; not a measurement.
{"formula": "Ca6MnN5", "space_group": "P6_3/mcm", "property": "infrared spectrum", "method": {"name": "r²SCAN, from the harmonic vibrations at Γ and the Born charges, with those charges from Berry phases, and with the electronic permittivity in PBEsol+U (U = 3.9 eV on Mn)", "program": "dft", "known_error": "In our tests of r²SCAN on 200 measured infrared and Raman lines of 41 crystals, half of the frequencies were within 1.6% and nine in ten within 7%, soft ones worst, but no intensity was compared with a measurement; none of those tests was on a magnet."}, "notes": ["Only a few kinds of bond are examined in naming a mode's motion, so it may also stretch others.", "The magnetic order has less symmetry than the atoms, and the modes are averaged over its domains, so any splitting that it causes is left out.", "The lines are at their harmonic, transverse frequencies. Stability away from Γ wasn't calculated. Intensities are areas, averaged over directions and for a mole of the formula as it's written. A relative one has the largest as 100, and is null where symmetry forbids the line. Brackets give the direction of the field that is absorbed. Only the main shares of the kinetic energy are given.", "The remaining notes are on the crystal's structure and ground state.", "r²SCAN can choose the wrong magnetic order, or give one to a crystal that really has none."], "caution": "Some of these results are doubtful; see the notes after them.", "structure": {"cell": {"a": 6.193, "c": 12.26}, "sites": [["Ca", "12k", 0.396, 0, 0.1189], ["Mn", "2a", 0, 0, 0.25], ["N", "4d", "1/3", "2/3", 0], ["N", "6g", 0.7142, 0, 0.25]], "relaxed_in": "r²SCAN", "starting_structure": "a calculated one from the Materials Project"}, "values": {"infrared_active_lines": 10, "strongest_line_cm-1": 720, "its_intensity_km_per_mol": 3122, "total_intensity_km_per_mol": 10459, "highest_polar_longitudinal_frequency_cm-1": 773, "lines": [{"frequency_cm-1": 72, "symmetry": "E2u", "relative_intensity": null, "raman_active": false, "kinetic_energy": "Ca 89%"}, {"frequency_cm-1": 98, "symmetry": "E2g", "relative_intensity": null, "raman_active": true, "kinetic_energy": "Ca 56%, Mn 25%, N 18%"}, {"frequency_cm-1": 115, "symmetry": "A2u (∥ c)", "relative_intensity": 1, "raman_active": false, "kinetic_energy": "Ca 76%, Mn 23%"}, {"frequency_cm-1": 122, "symmetry": "E1g", "relative_intensity": null, "raman_active": true, "kinetic_energy": "Ca 95%"}, {"frequency_cm-1": 150, "symmetry": "B2g", "relative_intensity": null, "raman_active": false, "kinetic_energy": "Ca 88%"}, {"frequency_cm-1": 159, "symmetry": "E2u", "relative_intensity": null, "raman_active": false, "kinetic_energy": "Ca 99%"}, {"frequency_cm-1": 165, "symmetry": "B1u", "relative_intensity": null, "raman_active": false, "kinetic_energy": "Ca 99%"}, {"frequency_cm-1": 169, "symmetry": "B2g", "relative_intensity": null, "raman_active": false, "kinetic_energy": "Mn 52%, Ca 37%", "motion": "shifts MnN₃ groups"}, {"frequency_cm-1": 179, "symmetry": "E1u (⊥ c)", "relative_intensity": 26, "raman_active": false, "kinetic_energy": "Ca 41%, Mn 35%, N 23%", "motion": "shifts MnN₃ groups"}, {"frequency_cm-1": 186, "symmetry": "A1g", "relative_intensity": null, "raman_active": true, "kinetic_energy": "Ca 100%"}, {"frequency_cm-1": 188, "symmetry": "E1g", "relative_intensity": null, "raman_active": true, "kinetic_energy": "Ca 99%"}, {"frequency_cm-1": 191, "symmetry": "E2g", "relative_intensity": null, "raman_active": true, "kinetic_energy": "Ca 57%, Mn 24%, N 18%"}, {"frequency_cm-1": 207, "symmetry": "B1u", "relative_intensity": null, "raman_active": false, "kinetic_energy": "Ca 86%"}, {"frequency_cm-1": 215, "symmetry": "A2g", "relative_intensity": null, "raman_active": false, "kinetic_energy": "N 64%, Ca 36%", "motion": "turns MnN₃ groups"}, {"frequency_cm-1": 217, "symmetry": "E1g", "relative_intensity": null, "raman_active": true, "kinetic_energy": "N 82%, Ca 18%", "motion": "turns MnN₃ groups"}, {"frequency_cm-1": 217, "symmetry": "E1u (⊥ c)", "relative_intensity": 3, "raman_active": false, "kinetic_energy": "Ca 91%"}, {"frequency_cm-1": 221, "symmetry": "E2g", "relative_intensity": null, "raman_active": true, "kinetic_energy": "Ca 93%"}, {"frequency_cm-1": 221, "symmetry": "E2u", "relative_intensity": null, "raman_active": false, "kinetic_energy": "N 73%, Ca 27%", "motion": "turns MnN₃ groups"}, {"frequency_cm-1": 231, "symmetry": "A2u (∥ c)", "relative_intensity": 25, "raman_active": false, "kinetic_energy": "Mn 47%, Ca 43%"}, {"frequency_cm-1": 233, "symmetry": "B2u", "relative_intensity": null, "raman_active": false, "kinetic_energy": "N 78%, Ca 22%", "motion": "turns MnN₃ groups"}, {"frequency_cm-1": 246, "symmetry": "A2u (∥ c)", "relative_intensity": 12, "raman_active": false, "kinetic_energy": "N 74%", "motion": "bends MnN₃ groups"}, {"frequency_cm-1": 251, "symmetry": "E2u", "relative_intensity": null, "raman_active": false, "kinetic_energy": "Ca 76%, N 24%"}, {"frequency_cm-1": 260, "symmetry": "B1g", "relative_intensity": null, "raman_active": false, "kinetic_energy": "Ca 92%"}, {"frequency_cm-1": 264, "symmetry": "E1u (⊥ c)", "relative_intensity": 19, "raman_active": false, "kinetic_energy": "Ca 85%"}, {"frequency_cm-1": 266, "symmetry": "E1g", "relative_intensity": null, "raman_active": true, "kinetic_energy": "Ca 87%"}, {"frequency_cm-1": 280, "symmetry": "B2g", "relative_intensity": null, "raman_active": false, "kinetic_energy": "N 59%, Mn 27%", "motion": "bends MnN₃ groups"}, {"frequency_cm-1": 284, "symmetry": "E2g", "relative_intensity": null, "raman_active": true, "kinetic_energy": "Ca 82%, N 17%"}, {"frequency_cm-1": 305, "symmetry": "A1u", "relative_intensity": null, "raman_active": false, "kinetic_energy": "Ca 100%"}, {"frequency_cm-1": 310, "symmetry": "A2g", "relative_intensity": null, "raman_active": false, "kinetic_energy": "Ca 57%, N 43%"}, {"frequency_cm-1": 336, "symmetry": "A1g", "relative_intensity": null, "raman_active": true, "kinetic_energy": "Ca 100%"}, {"frequency_cm-1": 339, "symmetry": "B2u", "relative_intensity": null, "raman_active": false, "kinetic_energy": "Ca 78%, N 22%"}, {"frequency_cm-1": 346, "symmetry": "B2g", "relative_intensity": null, "raman_active": false, "kinetic_energy": "Ca 61%, N 30%"}, {"frequency_cm-1": 351, "symmetry": "E1u (⊥ c)", "relative_intensity": 68, "raman_active": false, "kinetic_energy": "N 86%"}, {"frequency_cm-1": 356, "symmetry": "E2g", "relative_intensity": null, "raman_active": true, "kinetic_energy": "N 81%", "motion": "bends MnN₃ groups"}, {"frequency_cm-1": 370, "symmetry": "E2u", "relative_intensity": null, "raman_active": false, "kinetic_energy": "N 90%"}, {"frequency_cm-1": 370, "symmetry": "B1g", "relative_intensity": null, "raman_active": false, "kinetic_energy": "N 92%"}, {"frequency_cm-1": 371, "symmetry": "A2g", "relative_intensity": null, "raman_active": false, "kinetic_energy": "N 93%"}, {"frequency_cm-1": 397, "symmetry": "E1u (⊥ c)", "relative_intensity": 36, "raman_active": false, "kinetic_energy": "N 82%"}, {"frequency_cm-1": 439, "symmetry": "E1g", "relative_intensity": null, "raman_active": true, "kinetic_energy": "N 99%"}, {"frequency_cm-1": 457, "symmetry": "E2g", "relative_intensity": null, "raman_active": true, "kinetic_energy": "N 93%"}, {"frequency_cm-1": 479, "symmetry": "A2u (∥ c)", "relative_intensity": 44, "raman_active": false, "kinetic_energy": "N 96%"}, {"frequency_cm-1": 553, "symmetry": "B1u", "relative_intensity": null, "raman_active": false, "kinetic_energy": "N 85%"}, {"frequency_cm-1": 720, "symmetry": "E1u (⊥ c)", "relative_intensity": 100, "raman_active": false, "kinetic_energy": "N 69%, Mn 31%", "motion": "stretches Mn–N antisymmetrically"}, {"frequency_cm-1": 720, "symmetry": "E2g", "relative_intensity": null, "raman_active": true, "kinetic_energy": "N 69%, Mn 30%", "motion": "stretches Mn–N antisymmetrically"}, {"frequency_cm-1": 751, "symmetry": "B1u", "relative_intensity": null, "raman_active": false, "kinetic_energy": "N 100%", "motion": "stretches Mn–N symmetrically"}, {"frequency_cm-1": 754, "symmetry": "A1g", "relative_intensity": null, "raman_active": true, "kinetic_energy": "N 100%", "motion": "stretches Mn–N symmetrically"}]}, "ground_state": {"method": "r²SCAN", "program": "dft", "energy_above_hull_meV_per_atom": 0, "magnetic_order": "antiferromagnetic"}, "notes_on_the_results": {"notes": ["HSE06 gave no electronic permittivity. One of its runs stopped before its end. So PBEsol stood in for HSE06, with a U of 3.9 eV on Mn. In our tests PBEsol+U's value was 8 to 34% above HSE06's in seven magnets, and 81% in one with a narrow gap, so it doesn't compare well with another crystal's in HSE06.", "By symmetry, the optical modes are 3A1g + 5E1g + 7E2g, seen in Raman spectra alone; 4A2u + 6E1u, seen in infrared spectra alone; and A1u + 3A2g + 2B1g + 4B1u + 4B2g + 2B2u + 5E2u, seen in neither.", "The Born charges, as means over directions and each element's atoms, are 2.14 for Ca, 0.05 for Mn and −2.58 for N. A line's dipole needn't follow from the mean Born charges, since their principal values run from −3.39 to 1.77 for Mn and from −3.99 to −1.02 for N.", "The remaining notes are on the crystal's structure and ground state.", "Without a U, the gap in r²SCAN of a compound with moments on an open d shell can be several times too narrow."]}, "run_times": {"this_property": ["r²SCAN finite-difference Γ-point phonons with their ground state (48 atoms, 45 k-points, spin-polarised): 1.8 h on 16 vCPUs (AMD EPYC).", "r²SCAN single point with Berry-phase polarisation, 24 runs (48 atoms, 72 k-points, spin-polarised): 5.5 to 30 min each on 16 vCPUs, summing to 5.6 h.", "HSE06 single point (48 atoms, 12 k-points, spin-polarised): 1.9 min on 16 vCPUs (AMD EPYC).", "HSE06 DFPT permittivity and Born charges with their ground state, unfinished (48 atoms, 12 k-points, spin-polarised): 10 h on 32 vCPUs (AMD EPYC).", "PBEsol+U single point (48 atoms, 12 k-points, spin-polarised): 37 s on 4 vCPUs (AMD EPYC).", "PBEsol+U single point (48 atoms, 54 k-points, spin-polarised): 28 s on 16 vCPUs (AMD EPYC).", "PBEsol+U single point with band energies, 2 runs (48 atoms, 54 k-points, spin-polarised): 44 s (bands at 4 k-points) and 84 s (bands at 48 k-points) on 16 vCPUs (AMD EPYC).", "PBEsol+U DFPT permittivity and Born charges with their ground state (48 atoms, 45 k-points, 96-point k-mesh for the field's response in a reduced basis, spin-polarised): 33 min on 32 vCPUs (Intel Xeon).", "Together these used 457 vCPU-hours."]}}